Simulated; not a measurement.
{"formula": "Li2PuF6", "space_group": "P-31m", "property": "relaxed structure and formation energy", "method": {"name": "r²SCAN", "program": "dft", "known_error": "On compounds of Pa to Cm in our tests, with or without rVV10, it missed over 50 measured formation enthalpies by 0.07 to 0.08 eV per atom and 147 volumes by 2.2% on average."}, "notes": ["A learned potential took the relaxation's first steps, and DFT finished it. No distortion of lower symmetry was looked for, except any that an order of spins or orbitals brings, so the crystal may be unstable against one.", "The values with spin–orbit coupling rest on a further run, with no atom moved and the spins started along c. All the others leave it out. With Pa to Cm we haven't tested the coupling's effect on the formation energy against measurement, and it can differ much between functionals and between programs.", "The hull is built from a list of measured and predicted phases of these elements, in the same method. Most of those were relaxed by a learned potential and then loosely by DFT, which in a few left the potential's cell as it was.", "In our tests the cohesive energies of Th to Cm missed by up to 1 eV per atom.", "The density takes Pu's mass number as 244.", "The formation energy is relative to bcc Li, distorted δ-Pu (not its usual form, antiferromagnetic in r²SCAN, unlike the real metal) and F₂ molecules.", "Our list of phases has no other structure of this formula, so none was compared.", "A partly filled 5f shell has several states in r²SCAN, and a calculation can end in one that is up to 0.1 eV per atom above the lowest, with another gap and another ranking of the magnetic orders.", "The moments on plutonium are the spins alone, without the orbital moment, which opposes the spin and is usually as large or larger. The real moments on plutonium, and their order, may be quite different, or they may vanish.", "Plutonium has no stable isotope, so this crystal is radioactive.", "r²SCAN can choose the wrong magnetic order, or give one to a crystal that really has none."], "caution": "Some of these results are doubtful; see the notes after them.", "structure": {"cell": {"a": 4.993, "c": 4.946}, "sites": [["Li", "2c", "1/3", "2/3", 0], ["Pu", "1b", 0, 0, 0.5], ["F", "6k", 0.3435, 0, 0.2302]], "relaxed_in": "r²SCAN", "before_relaxation": {"source": "a calculated one from the Open Quantum Materials Database", "left_out_as_compressed": true, "compared_with": "the relaxed cell, which is over 3% larger"}}, "values": {"formation_energy_eV_per_atom": -3.577, "energy_above_hull_meV_per_atom": 0, "cohesive_energy_eV_per_atom": 4.87, "band_gap_eV": 1.41, "gap_is_direct": false, "least_direct_gap_eV": 1.5, "density_g_per_cm3": 5.78, "volume_Å3_per_atom": 11.86, "magnetic_order": "ferromagnetic", "kind_of_order_is_decided_in_this_method": false, "net_moment_μB_per_formula_unit": 4.0, "formation_energy_with_spin_orbit_eV_per_atom": -3.597, "band_gap_with_spin_orbit_eV": 1.47, "dimensions_of_bonding": 3, "is_polar": false, "nearest_neighbours_Å": {"Li–F": 2.0, "Pu–F": 2.17}, "neighbours": {"Li": "6 F at 2.00 Å [LiF₆ octahedron]", "Pu": "6 F at 2.17 Å [PuF₆ octahedron, angles 86 to 94°]", "F": "2 Li at 2.00 Å and 1 Pu at 2.17 Å"}, "shortest_distances_of_other_pairs_Å": {"Li–Li": 2.88, "Li–Pu": 3.8}, "lowest_mixture_of_other_formulas": [{"formula": "PuF4", "space_group": "C2/c", "share_of_atoms": 0.556, "formation_energy_eV_per_atom": -3.897, "structure_is_from": "the Materials Project"}, {"formula": "LiF", "space_group": "Fm-3m", "share_of_atoms": 0.444, "formation_energy_eV_per_atom": -3.171, "structure_is_from": "the Materials Project"}], "energy_above_that_mixture_meV_per_atom": -3}, "notes_on_the_results": {"notes": ["The lowest orders that were compared lie within 1 meV per magnetic atom of each other, so in this method the crystal would order only below about 10 K, if at all, unless other pairs of spins couple more strongly.", "Through its 6 F, Li shares edges with 3 Li, and corners with 6 Pu. Through its 6 F, Pu shares corners with 12 Li.", "The relaxed crystal is itself among the listed phases, one from OQMD.", "The magnetic order is undecided, since the lowest states are too close to rank with confidence.", "The band gap is indirect, from Γ to a point near k = (0.67, −0.33, 0.21). Both edges of the gap belong to the majority spin. The least direct gap within one spin lies at Γ. r²SCAN puts the filled 5f levels of plutonium too high and the empty ones too low, so the real gap may be much wider than r²SCAN's, as it was by 1.5 to 2 eV in our tests of three dioxides. Here k is in the reciprocal axes of the conventional cell."]}, "run_times": {"relaxation_and_ground_state": ["The learned potential PET-OMat, first guess at the structure, which DFT may not use (9 atoms): 10 s on 4 vCPUs (AMD EPYC).", "r²SCAN single point, 6 runs (spin-polarised): from 7 s (9 atoms, 4×4×4 k-mesh, light settings) to 28 s (18 atoms, 32 k-points, light settings) on 4 vCPUs, summing to 1.8 min.", "r²SCAN single point, 4 runs (spin-polarised): from 11 s (36 atoms, 16 k-points, light settings) to 2.4 min (36 atoms, 128 k-points) on 16 vCPUs (AMD EPYC), summing to 3.2 min.", "r²SCAN relaxation (9 atoms, 96 k-points, spin-polarised, 6 steps): 56 s on 4 vCPUs (Intel Xeon).", "r²SCAN single point with band energies (9 atoms, 8×8×8 k-mesh, bands at 92 k-points, spin-polarised): 12 s on 16 vCPUs (AMD EPYC).", "r²SCAN single point with band energies, 2 runs (9 atoms, spin-polarised): 8 s (4×4×4 k-mesh, bands at 16 k-points) and 45 s (8×8×8 k-mesh, bands at 27 k-points) on 4 vCPUs.", "r²SCAN+SOC single point with band energies (9 atoms, 4×4×4 k-mesh, bands at 16 k-points): 25 s on 4 vCPUs (AMD EPYC).", "Together these used 71 vCPU-minutes."]}}